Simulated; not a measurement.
{"formula": "Y3Si2", "space_group": "P4/mbm", "property": "electric field gradients and quadrupole couplings", "method": {"name": "r²SCAN", "program": "dft", "known_error": "In our tests on 74 crystals, none a known magnet or with a U, 83 quadrupole couplings lay typically 10% from the measured ones, but small ones can be far off, and in four salts with nearly degenerate d orbitals Fe's Mössbauer splittings were mostly 1.6 to 3 times too large."}, "notes": ["The gradients are for atoms at rest. Vzz is the tensor's principal value of largest size. A site's number counts its element's sites in the structure's order.", "The gradients are those of the magnetic state, whose order, uneven filling of the orbitals or slight distortion can give a site a gradient or an asymmetry that the structure's symmetry forbids. Where it makes a site's atoms differ, the largest is given."], "caution": "Some of these results are doubtful; see the notes after them.", "values": {"sites": {"Y1": {"Vzz_1e21_V_per_m2": 5.27, "asymmetry": 0.0}, "Y2": {"Vzz_1e21_V_per_m2": 3.9, "asymmetry": 0.1}, "Si": {"Vzz_1e21_V_per_m2": 2.92, "asymmetry": 0.34, "Vzz_axis": "at right angles to c (towards a neighbouring Si)"}}}, "structure": {"cell": {"a": 7.503, "c": 4.238}, "sites": [["Y", "2a", 0, 0, 0], ["Y", "4h", 0.1752, 0.6752, 0.5], ["Si", "4g", 0.3836, 0.8836, 0]], "relaxed_in": "r²SCAN", "starting_structure": "a calculated one from the Alexandria database"}, "ground_state": {"method": "r²SCAN", "program": "dft", "energy_above_hull_meV_per_atom": 29, "magnetic_order": "ferromagnetic"}, "notes_on_the_results": {"notes": ["By Löwdin's projections, Si's p orbital along the axis of Vzz holds 0.93 electrons, and the two across it 1.16 each on average. These counts move charge from anions to cations, so they compare only between sites with like neighbours, and to about 0.03 electron. In our tests such counts followed large changes of a gradient, but not always those of about 10%.", "At Y1 and Y2, a coarser mesh of k-points may change the gradient by up to a quarter, or by 0.04 × 10²¹ V/m² where it is small.", "The remaining notes are on the crystal's structure and ground state.", "DFT often gives a metal weak moments that the real one lacks, so this one's may not be real."]}, "run_times": {"this_property": ["r²SCAN single point with electric field gradients, 2 runs (10 atoms, spin-polarised): 24 s (784 k-points) and 42 s (1,664 k-points) on 16 vCPUs (AMD EPYC).", "r²SCAN single point (10 atoms, 384 k-points, spin-polarised): 20 s on 16 vCPUs (AMD EPYC).", "Together these used 23 vCPU-minutes."]}}